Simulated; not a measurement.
{"formula": "Fe2TiO4", "space_group": "P2_1", "property": "refractive index and optical absorption", "method": {"name": "r²SCAN+U by independent particles, moved to HSE06's gap, without excitons, local fields, phonons or spin–orbit coupling", "program": "dft", "known_error": "We have no test on magnets, and in our tests on 54 other crystals with direct gaps over 1.2 eV, it missed the refractive index measured below the gap by 3% on average."}, "notes": ["In a magnet one shift for all transitions is crude, and those within an ion's own shell, which colour many such crystals, are missing.", "The onsets share the error of HSE06's gap. In our tests on 44 magnetic insulators of 3d metals, HSE06 missed the measured gap, mostly an edge of absorption, by 0.7 eV on average, and was usually too wide.", "The remaining notes are on the crystal's structure and ground state.", "In our tests on oxides, the gap in r²SCAN with a U missed measured ones by 0.5 eV on average, and was about as often too wide as too narrow.", "r²SCAN+U can choose the wrong magnetic order, or give one to a crystal that really has none.", "With a U, an order of the d orbitals can distort a crystal far more than it really does."], "caution": "The crystal's structure or ground state is in some doubt; see the notes after the results.", "structure": {"cell": {"a": 2.986, "b": 9.948, "c": 5.068, "beta": 95.42}, "sites": [["Fe", "2a", 0.0209, 0, 0.2829], ["Fe", "2a", 0.2085, 0.3571, 0.2221], ["Ti", "2a", 0.4225, 0.6977, 0.2362], ["O", "2a", 0.0413, 0.2822, 0.5549], ["O", "2a", 0.1122, 0.1555, 0.0003], ["O", "2a", 0.3782, 0.8856, 0.0462], ["O", "2a", 0.4139, 0.5412, 0.4429]], "relaxed_in": "r²SCAN+U (U = 2.5 eV on Fe and 1.4 eV on Ti)", "starting_structure": "a calculated one from the Materials Project"}, "values": {"refractive_index_at_long_wavelengths": 2.3, "electronic_permittivity": 5.28, "refractive_index_at_589_nm": 2.47, "refractive_index_at_589_nm_by_polarisation": {"at 32° from a": 2.44, "along b": 2.46, "at 26° from c": 2.51}, "birefringence_at_long_wavelengths": 0.053, "birefringence_at_589_nm": 0.064, "abbe_number": null, "onset_of_direct_absorption_at_1_per_μm_eV": 2.3, "onset_above_band_gap_eV": 0.03, "onset_of_direct_absorption_at_10_per_μm_eV": 2.88, "direct_absorption_at_589_nm_per_μm": 0, "efficiency_of_an_ideal_solar_cell_0.5_μm_thick_by_direct_absorption_percent": 15.8}, "ground_state": {"method": "r²SCAN+U", "program": "dft", "energy_above_hull_meV_per_atom": 45, "magnetic_order": "antiferromagnetic"}, "notes_on_the_results": {"notes": ["Every transition is moved up by 0.55 eV, which makes the least direct gap 2.27 eV, as in HSE06. That is also its band gap.", "The transition across r²SCAN+U's least direct gap is weak: its Kane energy 2|p|²/m is 0.01 eV, as a mean over polarisations. Several states lie at each end, and the Kane energy is summed over those at one end. The first transition at that point whose mean Kane energy is 1 eV or more lies 2.83 eV higher.", "Some polarisation reaches 1 per μm at 2.29 eV, and at 2.41 eV all of them do, a spread of 0.12 eV. The first polarisation lies at 30° from c and the last at 30° from a, 85° apart.", "Up to 9 eV, the mean ε₂, smoothed by 0.1 eV, has peaks of 3.3 at 4.1 eV, 4.8 at 5.3 eV and 5.6 at 8.2 eV.", "The mean index rises by 0.1242 from 656 to 486 nm, for an Abbe number of 11.9, which doesn't count, since the crystal absorbs at or near those wavelengths.", "Sunlight (AM1.5G) offers 9.5 mA/cm² above the band gap of 2.27 eV, of which a film 500 nm thick on a mirror, with no reflection at its front, absorbs 8.7. With only the radiative loss of a perfect absorber with that gap, a film's efficiency would be 15.8%.", "The remaining notes are on the crystal's structure and ground state.", "The crystal's relaxation began in space group Cmc2_1 with 14 atoms in the primitive cell, and didn't keep that symmetry.", "Another structure of this formula, one built by analogy with a form of Mn₂TiO₄, in space group P4_3, lies 40 meV per atom below the crystal.", "Another structure of this formula, in space group C2/m, lies 34 meV per atom below the crystal.", "The lowest calculated mixture of competing phases rests on the fitted energy of Fe, with which that metal's compounds are usually off by 0.1 eV for each of its atoms, and seldom by over 0.3. Alloys and other metal-rich compounds of Fe are left out in r²SCAN+U, and one of them might lower the mixture.", "Against the structure on which the magnetic orders were first compared, the lowest one's relaxation strains the crystal by up to 11.0% and shifts atoms by up to 0.46 Å."]}, "run_times": {"this_property": ["HSE06 single point with band energies (28 atoms, 32 k-points, bands at 3 k-points, spin-polarised): 3.5 min on 16 vCPUs (Intel Xeon).", "r²SCAN+U single point with independent-particle optics (28 atoms, 160 k-points, 267 bands, k·p interpolation between the k-points, spin-polarised): 3.4 min on 16 vCPUs (AMD EPYC).", "r²SCAN+U single point with independent-particle optics (28 atoms, 160 k-points, 1 k-point for the optics, 98 empty bands, spin-polarised): 2.9 min on 16 vCPUs (AMD EPYC).", "Together these used 2.6 vCPU-hours."]}}